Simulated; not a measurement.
{"film": "RuAl", "face": "RuAl(110)", "precursor": "RuO4", "co_reactants": ["Al(CH3CH(CH2)CH3)3"], "abbreviations": {"CH3CH(CH2)CH3": "isobutyl, C4H9"}, "about": "A calculated cycle of thermal atomic layer deposition (ALD), in growth on one face of the film itself, so it says nothing of nucleation on another material. Its values are calculated, and use a measurement only where they say so. The precursor and the process may never have been tried, and volatility wasn't calculated. * marks an adsorbed species, (g) a gas and (s) a solid. Formulas show which atoms are joined, and no multiple bonds.", "caveat": "In rev-vdW-DF2's tests of this slab with Cl, CO and an adatom, a finer k-mesh than the energies' moved an energy of adsorption by up to 0.007 eV (0.4%), a wider cell (where the site was the same) by 0.01 eV (0.6%), and more held layers by 0.05 eV (2.7%), where the percentages are of those energies' mean size. The clean slab has no moment in rev-vdW-DF2, but r²SCAN+rVV10 has a magnetic state that is 1 meV an atom lower, which isn't used.", "series": ["Thermal ALD on RuAl(110) with Al(CH3CH(CH2)CH3)3, in which the metal's precursor changes", "Thermal ALD on RuAl(110) from RuO4, in which the co-reactant changes", "Thermal ALD from RuO4 and Al(CH3CH(CH2)CH3)3, in which the film or its face changes"], "conditions": "RuO4 at 10 Pa for 2 s, then Al(CH3CH(CH2)CH3)3 at 100 Pa for 10 s, each followed by 5 s in vacuum.", "method": {"slab": "The slab was cut from the crystal at rev-vdW-DF2's lattice (a = 2.993 Å), and is 6.3 Å thick, with its lowest 50% of atoms held and Al and Ru outermost. In rev-vdW-DF2 its surface energy is 42% above that of the lowest face that was tried, (100), at chemical potentials midway between those of the film's equilibria with its two neighbouring solids.", "dft": "Plane-wave PAW DFT in our DFT code. Each adsorbed fragment and each step was calculated alone on a slab about 11 to 14 Å wide. Learned potentials proposed poses and paths, and rev-vdW-DF2 gave the structures and the adsorbates' harmonic vibrations. r²SCAN+rVV10, optB88-vdW and RPBE are single points on those. optB88-vdW is close kin to rev-vdW-DF2, so their agreement shows little. RPBE has no dispersion, and can leave a molecule unbound on those structures, which acts as a false barrier to its landing, so its kinetics means little for bulky precursors. r²SCAN+rVV10 would make this slab a magnet, so for states with a moment it ran without spin, and rev-vdW-DF2's change with spin was added. ", "network": "The steps were listed by rule: the loss of each ligand, the scissions of small fragments, chosen transfers of H and of ligands, and the ways to volatile products. A step outside that list may be faster. A metal complex or silane that any of our cycles doses is taken only in the pose in which it lands, even where a step makes it on the face. Some have a form that is lower by 0.2 to about 2 eV, so such a step can be far too slow. A larger ligand breaks down only by the one or two routes that a rough search with the learned potential PET-MAD found easiest, and takes H in one order. That choice matters: for one Ru precursor, adding other cycles' carbon fragments cut the growth 7 to 600 times, and the precursor's own deposition thousands of times. The co-reactant by itself runs on all this cycle's steps, which depend on the precursor's ligands, so its own deposit, and whether growth counts as self-limited, can differ greatly between cycles on one face.", "rates": "Harmonic transition-state theory, on the adsorbates' own modes less a saddle's lowest, with those under 50 cm⁻¹ raised to that, and ideal gases with their full entropy. There's no tunnelling, and equivalent paths count once. Diffusion and a molecule's landing in its adsorbed state are assumed to have no barrier. An atom joins or leaves a solid, with no barrier, as a bare adatom. On a flat face a lone one usually lies well above the solid, so the last ligand may leave more easily at a real step or island. A metal atom can also do so with one of the face's O, as at a kink, and in a further run with one halogen. Either can give etching, which may or may not be real. Where DFT's layers of a compound film's own elements, or of Al or Zn, gather into islands, atoms also pass straight between those and the solids, which can speed etching as well as growth, though a step's values are a lone adatom's. Other atoms first have to leave theirs.", "simulation": "Our own mean-field rate equations, with 15 sites a nm² and nothing fitted to measurements, ran from the clean face for up to 100 cycles. Residues can go on building up for thousands, so even a growth that isn't marked as still changing may later fall, or stop. By-products never return, one with a metal, Si or B but no C or H leaves no faster than its vapour pressure in that functional allows (where it isn't also a reactant, and the calculated solids and 100 Pa of O2 can make it up; RPBE's is often many powers of ten above the others', and can give false etching), and the face keeps its structure. In a cycle, residues stay on top and block the face, and a solid that their chemical potentials favour is only noted. The precursor was also run by itself, on the steps that all its cycles on this face share, and once more with its metal's carbides, nitrides, oxides and phosphides free to grow and one atomic layer of the film within reach. Any carbon of its own can also become graphite, with no barrier, in a third such run, and in no other. In those three its own O, and its N except on a nitride, are crowded as its other fragments are. No other solid has a surface of its own, so the model can miss the growth of an oxide that ends a real window. The cycles ended sooner only where they repeated exactly, or were very slow to integrate. Any others are marked as still changing if their deposit varied by over 5% plus 0.005 atoms a nm² in the last 30, unless they swing. A swing's mean can depend on the time steps. The metal and each calculated compound of the film's two elements can grow, with no barrier to nucleation or to mixing, though a bare metal atom reaches a compound only through its pure solid, and one atomic layer of the earlier film can react in each cycle, or in the whole of a reactant's run by itself. Many windows rest on that depth. Bare foreign adatoms that are under 1e-20 a site name no solid, unless the face also holds islands of them, or bare carbon chains.", "crowding": "A fragment's binding weakens as in DFT's layers of it, or of one with the same two or more atoms other than H, and steeply beyond the densest, which a small cell can make too sharp for a large ligand. Any other, and NH3, is raised by the layer's spreading pressure times its van der Waals footprint, and if it's volatile by at most its binding. Any attraction in DFT's layers is left out, unless single atoms gather into islands. A gas with a calculated vapour pressure counts as volatile above 1e-4 Pa, a sharp switch that can itself start or stop the growth. Only this cycle's own layers lend their curves, so another cycle on this face may crowd the same fragment differently. A molecule that may lie on top of the layer takes almost no room, so one that evaporates slowly can pile up past a layer. A metal complex's saddle is raised as its reactants are, and any other by the mean of its two sides. There are no hydrogen bonds between unlike species, so NH3 and H2O are hindered too much. In 5678 of our rev-vdW-DF2 calculations of a fragment or a saddle in a layer of another, made after this rule was chosen, the mean rise was 0.52 eV, and 0.80 eV by this rule, whose mean error was 0.50 eV (77% of the rises' mean size). 40% of those layers were of O, CO, Cl or F, and 75% on pure metals. A full layer can jam, since a step's products need their whole size in it, which can give a false lack of growth. Growth can be very sensitive to those sizes: making one residue 7% smaller cut one cycle's a hundredfold, and giving fragments that differ only in H their own sizes, in place of one, moved some onsets by over 200 K, in several functionals alike. The model also assumes that H crowds only H, that bare metal atoms crowd only each other, that a co-reactant's own O, N, halogen, Si, B, Al or Zn species crowd only each other (but for O beside a halide or oxide precursor), and that all the rest crowd each other. In DFT's layers those groups do crowd each other. The assumption stands in for a real layer's defects and for reactions on top of it, so the groups' amounts can add up to more than a real face holds. One further run has a single group. Where a layer was calculated in two cells, and its lone fragment binds more strongly in the wider one than in the narrower, that gain is left out, as is any smaller repulsion."}, "checks_against_measurements": ["This model missed our pass mark against published processes (70% of each outcome right, and temperatures within 50 K, better than guessing their median and 75% in order). So did an earlier version, whose cases guided its changes. It ran at its own doses, on flat faces, and is fitted to no case, but wasn't built blind to any. Growth counted, self-limited or not, at any temperature that the paper tried, unless one foreign solid stayed favoured. The figures are rev-vdW-DF2's. Its new cases are too few for a pass. Of 6 processes that grew the metal, it grew it in 3, but all of those are just old cases with one more dose. In 6 that grew an oxide or a nitride, it grew no metal, but nothing else either. For 7 precursors, its temperatures of decomposition were a mean 219 K from the published ones (42% of the absolute temperature; +162 K with its sign), or 120 K (23%; +40 K) if their carbon can become graphite, against 85 K for guessing their median. Many of the published ones are only upper bounds, and one is disputed. On the old cases, which are no test of the changes, it grew the metal in 19 of the 24 that did (RPBE in 4, and rev-vdW-DF2 in 2 if every adsorbate crowds every other), and wrongly in 3 of the 11 that didn't. It was off by 78 K (16%; +58 K) in 18 lowest reported temperatures of growth, against 47 K for guessing, and by 267 K (50%; +255 K) in 8 of decomposition, or 126 K (24%; +37 K) with graphite, against 86 K. Temperatures outside 50 to 650 °C count as those ends, and without graphite 9 of the 15 precursors didn't decompose below 650 °C. Most of the processes that grew the metal burn the ligands of Ru, Rh or Ir, and none confirms the model's growth from a chloride, or of a silicide or an aluminide.", "The model also missed our pass mark on published processes for Co, Cu, Ni, Pt, W and four nitrides, with no silicide or aluminide among them. They were listed beforehand, but the model was then changed after runs on closely related cycles, and a few weren't calculated. In rev-vdW-DF2 it grew the metal in 13 of 15 that did (7 if every adsorbate crowds every other, and 4 in RPBE), though two of those were only a Cu precursor's own decomposition. The count stayed at 13 until more of nitrogen's steps were added, which made it 14, but that came after these results had been seen, so the gain is no test. It grew the metal in just 2 of 12 more that had been set aside as poorer tests. It grew a conducting nitride in 2 of 10 that did, and only from 450 °C. Of 28 that gave an oxide, another nitride or nothing, it wrongly grew the conductor in 11 (4 with that crowding), and nothing in 14. With O₂ or O₃ as the only co-reactant, all 12 processes of Co, Cu, Ni and W really gave oxides, but it gave the metal in 7. It was off by a mean 122 K (23% of the absolute temperature; +89 K with its sign) in 11 lowest reported temperatures of growth, most of all on the nitrides, against 79 K for guessing their median. In 11 temperatures of decomposition, many only bounds and none on Cu or Ni, it was off by 264 K (51%; +264 K), or 135 K (26%; +84 K) with graphite, against 66 K. Those figures count as 650 °C the 2 that didn't grow below that, and the 7 that didn't decompose (1 with graphite).", "Against the tabulated enthalpies of 26 whole reactions of 12 precursors (halides, carbonyls and RuO₄), for each molecule of precursor, the mean absolute error was 1.57 eV (47% of the mean size) in rev-vdW-DF2, 1.59 (47%) in r²SCAN+rVV10, 1.94 (57%) in optB88-vdW and 1.76 (52%) in RPBE. Every one was too far uphill in every method, so the methods' spread doesn't show this error. VASP repeated three of them in all but RPBE, and was a further 0.05 to 0.36 eV uphill (2% to 13% of the error). In rev-vdW-DF2, 93 differences between them of over 0.3 eV (5.1 on average) were 15% off, and 95% had the right sign. So rev-vdW-DF2 missed our pass mark (0.5 eV and 15%). For 3 that burn two precursors' ligands, the mean absolute error was 5.53 eV (8.9% of the mean size) in rev-vdW-DF2, 4.46 (7.1%) in r²SCAN+rVV10, 5.67 (9.1%) in optB88-vdW and 4.88 (7.8%) in RPBE. So rev-vdW-DF2 missed our pass mark (the same).", "Against 15 barriers of small molecules on Ru, Rh, Ir and NiAl, derived from measurements (three are those of functionals that match molecular beams, one of them RPBE), the mean absolute error was 0.41 eV (46% of the mean size) in rev-vdW-DF2, 0.50 (55%) in r²SCAN+rVV10, 0.35 (39%) in optB88-vdW and 0.16 (18%) in RPBE. On average rev-vdW-DF2 put the 7 from the gas 0.56 eV (77%) too low, the 5 splittings on the surface 0.29 eV (31%) too low and the 3 recombinations 0.28 eV (22%) too high. In rev-vdW-DF2, 29 differences between them of over 0.2 eV (0.87 on average) were 58% off, and 86% had the right sign. So rev-vdW-DF2 missed our pass mark (0.2 eV and 25%, with differences under 50% off and 85% right in sign). RPBE met it. Trends between faces are barely tested. No measured case had a halogen, a precursor or a large ligand, or was on Mo or a silicide.", "Against 9 binding energies of H, O and small molecules on Ru, Rh and Ir, derived from measurements, the mean absolute error was 0.33 eV (29% of the mean size) in rev-vdW-DF2, 0.49 (43%) in r²SCAN+rVV10, 0.33 (29%) in optB88-vdW and 0.29 (25%) in RPBE. In rev-vdW-DF2, all of them were too strong. RPBE's error is mostly that of NH₃ and two alkanes, which it binds too weakly or not at all. In rev-vdW-DF2, 7 differences between them of over 0.2 eV (0.61 on average) were 25% off, and 100% had the right sign. So rev-vdW-DF2 missed our pass mark (0.2 eV and 25%, with differences under 50% off and 85% right in sign). Trends between faces are barely tested. No measured case had a halogen, a precursor or a large ligand, or was on Mo or a compound."], "this_network": {"fragments": 61, "steps": {"with a saddle": 85, "with no saddle on their lowest proposed path": 1, "with an estimated top": 2, "dropped, since a fragment of theirs falls apart by itself": 1}, "layers": 13}, "how_steps_are_given": "Each functional's list is the reaction energy and the barrier (electronic, in eV), and log10 of the rate constant per second at 200, 300 and 400 °C. All are for the bare face, and count from reactants that lie apart, so crowding changes them. A rate is the constant times each reactant's coverage, and a landing's is for one site at its dose's pressure. The bonds and the prefactor are rev-vdW-DF2's, and the prefactor goes with the electronic barrier at 300 °C. The lists of fastest steps rank only scissions, chosen transfers and desorption, and not additions or most other reverse steps, which may be faster.", "cycle": {"simulation": "rev-vdW-DF2's at 400 °C", "outcome": "no growth of RuAl, with solid Al2O3 favoured", "route": "A closed route for one unit of film, which doesn't run at any useful rate. It's pieced together from the commonest steps in any of that simulation's cycles, with a preference for taking up a co-reactant and for ordinary by-products.", "net": {"reaction": "Al(CH3CH(CH2)CH3)3(g) + RuO4(g) → RuAl(s) + 3/2 CH3CH(CH3)CH3(g) + 3/2 CH3C(CH2)CH3(g) + 2 O2(g)", "electronic energy, and free energy at 200, 300 and 400 °C with each gas at 1 bar, in eV": {"rev-vdW-DF2": [2.01, -0.26, -0.71, -1.15], "r²SCAN+rVV10": [1.36, -0.91, -1.36, -1.8], "optB88-vdW": [2.33, 0.06, -0.39, -0.84], "RPBE": [1.61, -0.66, -1.11, -1.55]}, "agreement": "The functionals agree on the sign at 300 °C, where they differ by up to 0.97 eV, or 109% of its mean size.", "by_other_methods": {"about": "Enthalpy at 298 K, partly from measurement. The gases and the solid's free atoms are in each method, in Gaussians, with rev-vdW-DF2's vibrations. The atoms condense by their elements' measured enthalpies of sublimation (CRC Handbook, 2000), and a compound forms from its elements in rev-vdW-DF2. It has no spin–orbit coupling, whose lowering of a heavy atom would put deposition further downhill. No rate or simulation uses it. Against the tabulated enthalpies of 12 reductions of gaseous halides and oxides by H₂, the mean absolute error was 0.46 eV (20% of the mean size) in ωB97M-V, 0.55 (23%) in ωB97M(2) and 0.35 (15%) in CCSD(T). So ωB97M-V missed our pass mark (0.5 eV and 15%). On the 26 reactions by which the slabs' methods were checked, the mean absolute error was 0.72 eV (21% of the mean size) in ωB97M-V, 0.85 (25%) in ωB97M(2) and 0.32 (9.4%) in CCSD(T). On the 3 that burn ligands, the mean absolute error was 1.68 eV (2.7% of the mean size) in ωB97M-V, 1.68 (2.7%) in ωB97M(2) and 0.32 (2.1%) in CCSD(T) (on the 1 that gave a value). No scored case had Rh or Ir.", "enthalpy_at_25_°C_eV": {"CCSD(T)": 0.85, "ωB97M-V": -0.9, "ωB97M(2)": 1.4}}}, "doses": [{"dose": "RuO4", "sum": "RuO4(g) → Ru(s) + 4 O*", "steps": [{"step": "RuO4(g) → RuO4*", "rev-vdW-DF2": [-6.36, 0.0, 3.8, 3.8, 3.7], "r²SCAN+rVV10": [-7.05, 0.0, 3.8, 3.8, 3.7], "optB88-vdW": [-6.66, 0.0, 3.8, 3.8, 3.7], "RPBE": [-4.11, 0.0, 3.8, 3.8, 3.7]}, {"step": "RuO4* → RuO3* + O*, with no saddle by assumption", "note": "Many starts of RuO4* fell apart as they relaxed on the learned potential PET-MAD, so the simulation lets it split and rejoin with no saddle, beside any path that has one. DFT didn't test that.", "reaction_energy_eV": {"rev-vdW-DF2": -0.13, "r²SCAN+rVV10": -0.18, "optB88-vdW": 0.01, "RPBE": -0.53}}, {"step": "RuO3* → RuO2* + O*", "note": "Its lowest proposed path had no saddle. Any further barrier is the height of a pose on that path over the lowest one.", "rev-vdW-DF2": [-0.71, 8.4, 9.1, 9.6], "r²SCAN+rVV10": [-0.92, 0.09, 11.4, 11.5, 11.6], "optB88-vdW": [-0.73, 0.35, 8.6, 9.2, 9.7], "RPBE": [-0.35, 0.61, 5.9, 7.0, 7.7], "log10_prefactor": 12.3}, {"step": "RuO2* → RuO* + O*", "rev-vdW-DF2": [-0.22, 0.32, 9.8, 10.4, 10.8], "r²SCAN+rVV10": [-0.18, 0.42, 8.8, 9.5, 10.1], "optB88-vdW": [-0.14, 0.3, 9.9, 10.5, 10.9], "RPBE": [-0.54, 0.14, 11.7, 12.0, 12.2], "bonds_at_the_saddle": "Ru–O 3.00 Å", "log10_prefactor": 13.2}, {"step": "RuO* → Ru(s) + O*, as at a kink, with no saddle by assumption", "reaction_energy_eV": {"rev-vdW-DF2": -2.07, "r²SCAN+rVV10": -2.3, "optB88-vdW": -2.05, "RPBE": -1.58}}]}, {"dose": "Al(CH3CH(CH2)CH3)3", "sum": "Ru(s) + Al(CH3CH(CH2)CH3)3(g) + 4 O* → RuAl(s) + 3/2 CH3CH(CH3)CH3(g) + 3/2 CH3C(CH2)CH3(g) + 2 O2(g)", "steps": [{"step": "Al(CH3CH(CH2)CH3)3(g) → Al(CH3CH(CH2)CH3)3*", "rev-vdW-DF2": [-2.67, 0.0, 4.8, 4.7, 4.7], "r²SCAN+rVV10": [-3.06, 0.0, 4.8, 4.7, 4.7], "optB88-vdW": [-2.66, 0.0, 4.8, 4.7, 4.7], "RPBE": [-0.14, 0.0, -0.3, -0.6, -0.8]}, {"step": "Al(CH3CH(CH2)CH3)3* → Al(CH3CH(CH2)CH3)2* + CH3CH(CH2)CH3*", "rev-vdW-DF2": [-0.38, 0.17, 12.3, 12.6, 12.8], "r²SCAN+rVV10": [-0.48, 0.23, 11.7, 12.1, 12.3], "optB88-vdW": [-0.22, 0.18, 12.2, 12.5, 12.7], "RPBE": [-0.51, 0.1, 13.0, 13.1, 13.1], "bonds_at_the_saddle": "Al–C 3.21 Å", "log10_prefactor": 14.0}, {"step": "Al(CH3CH(CH2)CH3)2* → Al(CH3CH(CH2)CH3)* + CH3CH(CH2)CH3*", "rev-vdW-DF2": [-0.33, 0.16, 10.6, 10.9, 11.1], "r²SCAN+rVV10": [-0.42, 0.17, 10.4, 10.7, 11.0], "optB88-vdW": [-0.2, 0.14, 10.7, 11.0, 11.2], "RPBE": [-0.42, 0.14, 10.7, 11.0, 11.2], "bonds_at_the_saddle": "Al–C 2.50 Å", "log10_prefactor": 12.3}, {"step": "CH3CH(CH2)CH3* → CH3C(CH2)CH3* + H*", "times": "3/2", "rev-vdW-DF2": [-0.44, 0.09, 13.0, 13.0, 13.1], "r²SCAN+rVV10": [-0.46, 0.09, 12.9, 13.0, 13.0], "optB88-vdW": [-0.42, 0.11, 12.7, 12.8, 12.9], "RPBE": [-0.34, 0.13, 12.5, 12.6, 12.7], "bonds_at_the_saddle": "C–H 1.53 Å", "log10_prefactor": 13.8}, {"step": "Al(CH3CH(CH2)CH3)* + H* → Al* + CH3CH(CH3)CH3*", "rev-vdW-DF2": [0.24, 1.7, -4.6, -1.5, 0.7], "r²SCAN+rVV10": [0.42, 1.85, -6.2, -2.8, -0.5], "optB88-vdW": [0.2, 1.74, -5.0, -1.9, 0.4], "RPBE": [0.45, 1.95, -7.2, -3.7, -1.2], "bonds_at_the_saddle": "Al–C 2.31 Å, C–H 1.50 Å", "log10_prefactor": 13.4}, {"step": "CH3CH(CH2)CH3* + H* → CH3CH(CH3)CH3*", "times": "1/2", "rev-vdW-DF2": [0.17, 0.84, 4.4, 6.2, 7.4], "r²SCAN+rVV10": [0.4, 1.04, 2.4, 4.5, 5.9], "optB88-vdW": [-0.05, 0.74, 5.5, 7.1, 8.1], "RPBE": [-0.25, 0.59, 7.1, 8.3, 9.2], "bonds_at_the_saddle": "C–H 1.58 Å", "log10_prefactor": 13.6}, {"step": "CH3CH(CH3)CH3* → CH3CH(CH3)CH3(g)", "times": "3/2", "rev-vdW-DF2": [0.58, 0.58, 9.6, 10.6, 11.3], "r²SCAN+rVV10": [0.65, 0.65, 8.9, 10.0, 10.7], "optB88-vdW": [0.65, 0.65, 8.9, 10.0, 10.7], "RPBE": [-0.15, 0.0, 13.0, 13.1, 13.1], "log10_prefactor": 15.7}, {"step": "CH3C(CH2)CH3* → CH3C(CH2)CH3(g)", "times": "3/2", "rev-vdW-DF2": [1.28, 1.28, 4.2, 6.5, 8.1], "r²SCAN+rVV10": [1.46, 1.46, 2.3, 4.9, 6.8], "optB88-vdW": [1.2, 1.2, 5.0, 7.2, 8.7], "RPBE": [0.19, 0.19, 13.0, 13.1, 13.1], "log10_prefactor": 17.8}, {"step": "Ru(s) + Al* → RuAl(s)", "reaction_energy_eV": {"rev-vdW-DF2": -0.38, "r²SCAN+rVV10": -0.54, "optB88-vdW": -0.37, "RPBE": -0.63}}, {"step": "2 O* → O2*, with no saddle by assumption", "times": "2", "note": "Many starts of O2* fell apart as they relaxed on the learned potential PET-MAD, so the simulation lets it split and rejoin with no saddle, beside any path that has one. DFT didn't test that.", "reaction_energy_eV": {"rev-vdW-DF2": 4.11, "r²SCAN+rVV10": 4.51, "optB88-vdW": 4.21, "RPBE": 3.71}}, {"step": "O2* → O2(g)", "times": "2", "rev-vdW-DF2": [2.28, 2.28, -7.2, -3.1, -0.3], "r²SCAN+rVV10": [2.18, 2.18, -6.2, -2.2, 0.5], "optB88-vdW": [2.29, 2.29, -7.4, -3.3, -0.4], "RPBE": [1.57, 1.57, 0.3, 3.1, 5.1], "log10_prefactor": 16.9}]}]}, "competing_reactions": {"fastest_steps_of_each_reactant_and_ligand": {"RuO4*": [{"step": "RuO4* → RuO3* + O*, with no saddle by assumption", "values": "as above"}, {"step": "RuO4* → RuO3* + O*", "note": "In DFT further bonds parted beyond its top.", "rev-vdW-DF2": [-0.13, 0.34, 10.1, 10.7, 11.2], "r²SCAN+rVV10": [-0.18, 0.35, 9.9, 10.6, 11.0], "optB88-vdW": [0.01, 0.3, 10.4, 11.0, 11.4], "RPBE": [-0.53, 0.25, 11.0, 11.4, 11.8], "bonds_at_the_saddle": "Ru–O 2.59 Å", "log10_prefactor": 13.7}, {"step": "RuO4* → RuO4(g)", "rev-vdW-DF2": [6.36, 6.36, -49.8, -38.1, -29.9], "r²SCAN+rVV10": [7.05, 7.05, -57.2, -44.2, -35.1], "optB88-vdW": [6.66, 6.66, -53.0, -40.7, -32.1], "RPBE": [4.11, 4.11, -25.9, -18.3, -13.1], "log10_prefactor": 17.8}], "Al(CH3CH(CH2)CH3)3*": [{"step": "Al(CH3CH(CH2)CH3)3* → Al(CH3CH(CH2)CH3)2* + CH3CH(CH2)CH3*", "values": "as above"}, {"step": "Al(CH3CH(CH2)CH3)3* → Al(CH3CH(CH2)CH3)3(g)", "rev-vdW-DF2": [2.67, 2.67, -8.9, -3.8, -0.3], "r²SCAN+rVV10": [3.06, 3.06, -13.0, -7.2, -3.2], "optB88-vdW": [2.66, 2.66, -8.8, -3.8, -0.3], "RPBE": [0.14, 0.14, 13.0, 13.1, 13.1], "log10_prefactor": 19.6}], "CH3CH(CH2)CH3*": [{"step": "CH3CH(CH2)CH3* → CH3C(CH2)CH3* + H*", "values": "as above"}]}, "the_precursor_alone": {"about": "One dose and purge of the precursor on the clean face at 400 °C, in rev-vdW-DF2's simulation.", "gases_given_off_less_taken_up_per_nm2": {"RuO4(g)": -5.4, "RuO3(g)": 0.018}, "left_on_each_nm2": {"O*": 16, "AlO*": 5.5, "Al*": 0.14}, "one_of_its_routes": "RuO4(g) → Ru(s) + 4 O*", "steps": [{"step": "RuO4(g) → RuO4*", "values": "as above"}, {"step": "RuO4* → RuO3* + O*, with no saddle by assumption", "values": "as above"}, {"step": "RuO3* → RuO2* + O*", "values": "as above"}, {"step": "RuO2* → RuO* + O*", "values": "as above"}, {"step": "RuO* → Ru(s) + O*, as at a kink, with no saddle by assumption", "values": "as above"}]}, "by_thermodynamics": {"about": "Each reactant's most favourable overall reaction by itself or with the film, whatever its rate, among the calculated solids and this network's gases, by rev-vdW-DF2's free energy at 300 °C.", "RuO4": {"reaction": "8/3 RuAl(s) + RuO4(g) → 4/3 Al2O3(s) + 11/3 Ru(s)", "electronic energy, and free energy at 200, 300 and 400 °C with each gas at 1 bar, in eV": {"rev-vdW-DF2": [-14.75, -13.43, -13.17, -12.92], "r²SCAN+rVV10": [-15.98, -14.67, -14.41, -14.16], "optB88-vdW": [-15.32, -14.0, -13.75, -13.49], "RPBE": [-11.59, -10.28, -10.02, -9.76]}, "agreement": "The functionals agree on the sign at 300 °C, where they differ by up to 4.39 eV, or 34% of its mean size."}, "Al(CH3CH(CH2)CH3)3": {"reaction": "2 RuAl(s) + Al(CH3CH(CH2)CH3)3(g) → Ru2Al3(s) + 21/4 C(s) + 27/4 CH4(g)", "electronic energy, and free energy at 200, 300 and 400 °C with each gas at 1 bar, in eV": {"rev-vdW-DF2": [-3.47, -7.3, -8.0, -8.69], "r²SCAN+rVV10": [-3.66, -7.48, -8.19, -8.87], "optB88-vdW": [-3.37, -7.19, -7.9, -8.58], "RPBE": [-3.77, -7.59, -8.3, -8.98]}, "agreement": "The functionals agree on the sign at 300 °C, where they differ by up to 0.40 eV, or 5% of its mean size."}}, "decomposition_in_the_gas": {"method": "Single points in Gaussian bases in our DFT code, on PBE0-D3(BJ) structures, for the single steps that a search with the learned potential OrbMol-v2 found likeliest. Saddles have transition-state theory's rates, and bonds that break without one a ceiling, from rejoining at every collision. The rates are for 10 Pa of the vapour in 100 Pa of N2, and are forward ones alone, so less is lost where the products rejoin. Surfaces, chains and routes of several steps aren't counted, and can be far faster. Against 5 measured rates of silanes' and aluminium alkyls' eliminations at high pressure, the rates were off by a mean factor of 18.1 in ωB97M-V, 19.8 in PBE0-D3(BJ) and 86.0 in r²SCAN-D4. As free-energy barriers, in ωB97M-V, 8 differences between them of over 0.2 eV (0.68 on average) were 29% off, and 100% had the right sign. So ωB97M-V missed our pass mark (tenfold, with differences under 50% off and 85% right in sign). No transition metal's rate was checked, nor the slowing at low pressure. These rates aren't in the simulation.", "RuO4": {"fastest_at_400_°C": "RuO4 → RuO3 + O", "doubts": ["Some of these results are doubtful; see the notes after them."], "log10 of a ceiling on the calculated channels' forward rate per second at 200, 300 and 400 °C": {"ωB97M-V": [-20.2, -14.3, -10.3], "PBE0-D3(BJ)": [-25.2, -18.4, -13.7], "r²SCAN-D4": [-33.4, -25.1, -19.3], "ωB97M(2)": [-27.5, -20.3, -15.3], "CCSD(T)": [-25.0, -18.2, -13.6]}, "notes_on_the_results": {"doubts": ["The total lacks RuO4 → RuO2 + O2, which has no rate but may be faster."]}}, "Al(CH3CH(CH2)CH3)3": {"fastest_at_400_°C": "Al(CH3CH(CH2)CH3)3 → AlH(CH3CH(CH2)CH3)2 + CH3C(CH2)CH3", "doubts": ["Some of these results are doubtful; see the notes after them."], "log10 of the calculated channels' forward rate per second at 200, 300 and 400 °C": {"ωB97M-V": [1.4, 3.6, 5.1], "PBE0-D3(BJ)": [2.2, 4.3, 5.7], "r²SCAN-D4": [3.6, 5.4, 6.4], "ωB97M(2)": [1.1, 3.3, 4.9], "CCSD(T)": [1.1, 3.3, 4.9]}, "notes_on_the_results": {"doubts": ["This molecule is one of the check's. At 140 °C and high pressure, ωB97M-V's rate for single molecules is 280 times too fast."]}}}}, "simulated_growth": {"about": "Simulated every 25 °C. Growth is the metal's atoms a nm² in the last cycle, and counts from 0.15. It's unlimited, as in chemical vapour deposition, if it's over 30 or if a dose of the precursor by itself still deposits over a quarter as much after 200 to 1,900 s of it, on the shared steps, which lack any traps or routes that this cycle's add. That deposit may then still be changing, by tenfold or more. What one reactant deposits otherwise is named at about that share, and etching is a net loss of the metal. Such rates assume an endless supply of gas. Self-limited growth needn't be saturated, since the cycle may clear the residues that stop a reactant by itself. A window is where growth is self-limited, the metal's share of the deposit is within 9 at.% of the film's, the precursor doesn't go on depositing with its residues, and no foreign solid is named. One is named only if it's favoured at the end of every dose (in unlimited growth, of the precursor's), among the elements and the incomplete set of compounds, nearly all binary, that were calculated. The face also has to hold over one atom a nm² of each of its foreign elements, even if only in whole ligands, so a solid may be favoured within a window too. Of several, the one that gains most for each of its atoms is named, though another may be more stable. All four functionals put every checked deposition from a halide, a carbonyl or RuO4 too far uphill, by about half of its enthalpy's mean size, so a lack of growth, or etching, may be false even where they agree.", "doubt": "RuO3 leaves as fast as its vapour pressure in the model allows at 425 to 450 °C in rev-vdW-DF2; 625 to 650 °C in r²SCAN+rVV10; 450 to 475 and 525 °C in optB88-vdW. That rate is an upper bound, and the pressure can be several powers of ten off, so any etching, onset or end of growth there is unsure. Near or below the simulated amounts of O*, DFT's layers rebuild the face or react, so their saturation is unsure, and a real face may go on reacting.", "rev-vdW-DF2": {"outcomes": {"50 to 400 °C": "no growth of RuAl, with solid Al2O3 favoured", "425 to 650 °C": "no growth of RuAl, with solid Al2O3 favoured; the co-reactant by itself, from the clean face, goes on depositing its own metal"}, "°C": [100, 150, 200, 250, 300, 350, 400], "Ru in a cycle": [0, 0, 0, 0, 0, 0, 0], "Al in a cycle": [0, 0, 0, 0, 0, 0, 0], "Ru from the precursor alone": [0, 0, 0.016, 0, 0, 0, 0], "atoms from Al(CH3CH(CH2)CH3)3 alone, in one dose after a long exposure of the clean face": [0, 0, 0.027, 0.023, 0.022, 0.03, 0.11], "at_400_°C_where_the_cycles_give_no_growth": {"left_on_each_nm2": {"O*": 16, "AlO*": 5.5, "Al*": 0.14}}}, "r²SCAN+rVV10": {"outcomes": {"50 to 150 °C": "no growth of RuAl, with solid Al2O3 favoured", "175 to 200 °C": "no growth of RuAl, with solid Al2O3 favoured; the co-reactant by itself, from the clean face, goes on depositing its own metal", "225 to 425 °C": "no growth of RuAl, with solid Al2O3 favoured", "450 to 650 °C": "no growth of RuAl, with solid Al2O3 favoured; the co-reactant by itself, from the clean face, goes on depositing its own metal"}, "°C": [100, 150, 200, 250, 300, 350, 400], "Ru in a cycle": [0, 0, 0, 0, 0, 0, 0], "Al in a cycle": [0, 0, 0, 0, 0, 0, 0], "Ru from the precursor alone": [0, 0, 0, 0, 0, 0, 0], "atoms from Al(CH3CH(CH2)CH3)3 alone, in one dose after a long exposure of the clean face": [0, 0, 0.15, 0.029, 0.018, 0.021, 0.029], "at_400_°C_where_the_cycles_give_no_growth": {"left_on_each_nm2": {"O*": 16, "AlO*": 5.5}, "most_limiting_step": "The face is still slowly filling with O, of which the doses remove less than they bring."}}, "optB88-vdW": {"outcomes": {"50 to 375 °C": "no growth of RuAl, with solid Al2O3 favoured", "400 to 650 °C": "no growth of RuAl, with solid Al2O3 favoured; the co-reactant by itself, from the clean face, goes on depositing its own metal"}, "°C": [100, 150, 200, 250, 300, 350, 400], "Ru in a cycle": [0, 0, 0, 0, 0, 0, 0], "Al in a cycle": [0, 0, 0, 0, 0, 0, 0], "Ru from the precursor alone": [0, 0, 0, 0, 0, 0, 0], "atoms from Al(CH3CH(CH2)CH3)3 alone, in one dose after a long exposure of the clean face": [0, 0, 0.12, 0.032, 0.026, 0.049, 0.38], "at_400_°C_where_the_cycles_give_no_growth": {"left_on_each_nm2": {"O*": 16, "AlO*": 5.5, "Al*": 0.13}}}, "RPBE": {"outcomes": {"50 to 600 °C": "no growth of RuAl, with solid Al2O3 favoured", "625 to 650 °C": "no growth of RuAl, with solid Al2O3 favoured; the co-reactant by itself, from the clean face, goes on depositing its own metal"}, "°C": [100, 150, 200, 250, 300, 350, 400], "Ru in a cycle": [0, 0, 0, 0, 0, 0, 0], "Al in a cycle": [0, 0, 0, 0, 0, 0, 0], "Ru from the precursor alone": [0, 0, 0, 0, 0, 0, 0], "still_changing_in_the_last_cycle": "575 and 625 to 650 °C", "at_400_°C_where_the_cycles_give_no_growth": {"left_on_each_nm2": {"O*": 16, "AlO*": 5.5}}}, "rev-vdW-DF2, if every adsorbate crowds every other": {"50 to 650 °C": "no growth of RuAl, with solid Al2O3 favoured"}}, "one_simulated_cycle": {"about": "Cycle 100 of rev-vdW-DF2's simulation at 400 °C, on each nm². Only the largest amounts are given.", "doses": [{"dose": "RuO4", "gases_given_off_less_taken_up": {}, "left_after_its_purge": {"O*": 16, "AlO*": 5.5, "Al*": 0.14}, "change_in_solids": {}}, {"dose": "Al(CH3CH(CH2)CH3)3", "gases_given_off_less_taken_up": {}, "left_after_its_purge": {"O*": 16, "AlO*": 5.5, "Al*": 0.14}, "change_in_solids": {}}]}, "simulated_window_up_to_400_°C": {"rev-vdW-DF2": "none", "r²SCAN+rVV10": "none", "optB88-vdW": "none", "RPBE": "none", "agreement": "No functional has one.", "rev-vdW-DF2, if every adsorbate crowds every other": "none"}}